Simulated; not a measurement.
{"formula": "Ca2Ir4AlSi3", "space_group": "P-4m2", "property": "plasma frequency and Fermi velocity", "method": {"name": "r²SCAN", "program": "The DFT code and BoltzTraP2 26.3.1", "known_error": "In our tests on 28 metals, its plasma frequencies missed the measured ones by 13% in the median and were mostly too high, most of all in the magnets Fe and FeSn, at 1.7 and 2.6 times the measured."}, "notes": ["BoltzTraP2 interpolated the bands from 135 irreducible k-points. The sums over the Fermi surface are at 300 K, without spin–orbit coupling. The plasma frequency is Drude's, unscreened. All electrons are taken to have one mean free path λ, which isn't calculated. Correlations that make electrons heavier are left out."], "structure": {"cell": {"a": 4.096, "c": 10.092}, "sites": [["Ca", "2g", 0, 0.5, 0.247], ["Ir", "1a", 0, 0, 0], ["Ir", "1b", 0.5, 0.5, 0], ["Ir", "2g", 0, 0.5, 0.6358], ["Al", "1c", 0.5, 0.5, 0.5], ["Si", "1d", 0, 0, 0.5], ["Si", "2g", 0, 0.5, 0.8757]], "relaxed_in": "r²SCAN", "starting_structure": "a calculated one from the Alexandria database"}, "values": {"plasma_frequency_eV": 4.1, "rms_fermi_velocity_1e5_m_per_s": 5.49, "resistivity_times_mean_free_path_1e-16_ohm_m2": 16.5, "lowest_plasma_frequency_eV": 3.24, "highest_plasma_frequency_eV": 4.47, "resistivity_times_mean_free_path_along_best_axis_1e-16_ohm_m2": 13.8, "resistivity_times_mean_free_path_along_worst_axis_1e-16_ohm_m2": 27.7}, "ground_state": {"method": "r²SCAN", "program": "dft", "energy_above_hull_meV_per_atom": 26, "magnetic_order": "none"}, "notes_on_the_results": {"notes": ["The plasma frequency is 4.47 eV in the ab plane and 3.24 along c, with a root mean square of 4.10. On their own k-mesh, these sums have 0.36 states per eV and atom at the Fermi level.", "The resistivity times λ is 13.8 × 10⁻¹⁶ Ω m² in the ab plane and 27.7 along c, with a harmonic mean of 16.5."]}, "run_times": {"this_property": ["r²SCAN single point with band energies (10 atoms, 256 k-points, bands at 56 k-points): 26 s on 4 vCPUs (AMD EPYC).", "r²SCAN single point with band energies, 2 runs (10 atoms, 256 k-points): 14 s (bands at 135 k-points) and 22 s (bands at 320 k-points) on 16 vCPUs (AMD EPYC).", "BoltzTraP2, band interpolation and Boltzmann transport, 2 runs (10 atoms, 9 bands): 6 s (56 irreducible k-points) and 6 s (135 irreducible k-points) on 4 vCPUs (AMD EPYC).", "Together these used 12 vCPU-minutes."]}}